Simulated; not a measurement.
{"material": "amorphous Ta₀.₉Sc₀.₁O₂.₄ on Ga₂AsP", "family": "amorphous insulators on silicon, germanium and other cubic channels", "design": {"channel": "Ga2AsP", "host": "Ta", "guest": "Sc", "share": 0.1, "nitrogen": 0}, "what": "one cell of amorphous Ta₀.₉Sc₀.₁O₂.₄", "formula": "Sc3Ta27O72", "method": "Quenched from the melt with the learned potential PET-MAD, which also gave the vibrations, and relaxed with its cell in r²SCAN (our DFT code). The gap with vibrations is from one snapshot, so its difference from the gap at rest is noisy. A gap is at Γ. It passes over one filled level for every 20 anions, and up to as many empty ones that are spread over fewer than ten atoms. The optical permittivity is from r²SCAN in VASP.", "check_against_measurements": {"summary": "This method failed its check, against internal photoemission from one group on 12 channels and photoemission from seven groups on silicon. Between channels, a change in the insulator's conduction edge over the channel's valence edge was 0.68 eV off (root mean square), where 0.5 was allowed and predicting no change gives 0.70. A change of insulator was 0.69 eV off for electrons, against 0.64, and 0.87 for holes, against 0.92. Without silica, both were about twice as far off as predicting no change. Against internal photoemission, the conduction edges of insulators other than silica lay 0.5 eV too low on silicon, on average, and 0.5 eV too high on germanium. Barriers for holes were 0.7 eV too high on average, and Al₂O₃'s and HfO₂'s on silicon 0.9 to 2.3 eV too high. Nine of the alloy channels weren't compared, SiGe among them. The channel's gap, which the barrier for electrons subtracts, is unchecked, as are the density, the permittivity and the bonds.", "properties": {}}, "caveats": ["By our own rule, a cell is partly crystallised if its cations' strongest Bragg peak is over half a perfect crystal's. Glassy ones have 0.15 to 0.4 of it, and some lie between.", "The hybrid's gaps of these glasses can miss those of real films by about 2 eV either way. Silica's is 9.9 eV against a measured 8.9 (Afanas'ev and Stesmans, 2000)."], "quench_ps": 13.8, "partly_crystallised": false, "density_g_cm3": 6.818, "optical_permittivity_zz": 4.109, "gap_ev": {"r2scan": 3.925, "hse06": 4.988, "dielectric_dependent_pbe0": 5.693, "dielectric_dependent_pbe0_with_vibrations": 5.425}, "cations": {"Sc": {"anions_around": 5.667, "median_bond_angstrom": 2.057}, "Ta": {"anions_around": 5.593, "median_bond_angstrom": 1.946}}, "largest_force_left_ev_angstrom": 0.054, "structure_from_learned_potential": {"lattice_angstrom": [[11.47, 0.0, 0.0], [0.0, 11.47, 0.0], [0.0, 0.0, 11.47]], "sites_fractional": [["O", 0.6788, 0.5075, 0.7825], ["O", 0.7286, 0.2938, 0.6729], ["O", 0.4674, 0.7121, 0.2395], ["O", 0.6837, 0.5539, 0.2193], ["Ta", 0.0608, 0.2214, 0.6915], ["O", 0.3983, 0.2964, 0.817], ["O", 0.1588, 0.606, 0.9363], ["O", 0.0871, 0.0441, 0.971], ["O", 0.2183, 0.7676, 0.1296], ["Ta", 0.1833, 0.9898, 0.8533], ["Sc", 0.0001, 0.5322, 0.2844], ["Ta", 0.2785, 0.713, 0.9843], ["O", 0.6661, 0.5097, 0.5448], ["O", 0.5417, 0.04, 0.9917], ["Ta", 0.4272, 0.2812, 0.1822], ["O", 0.5848, 0.7397, 0.6829], ["O", 0.9248, 0.4265, 0.1686], ["Ta", 0.9195, 0.0044, 0.9371], ["O", 0.1783, 0.1362, 0.434], ["O", 0.6108, 0.9733, 0.6878], ["O", 0.0611, 0.3002, 0.0333], ["O", 0.1283, 0.0661, 0.7197], ["O", 0.066, 0.6343, 0.6861], ["O", 0.2461, 0.4861, 0.7584], ["Ta", 0.5813, 0.819, 0.3309], ["O", 0.0029, 0.9041, 0.8213], ["Ta", 0.7131, 0.5281, 0.3819], ["Ta", 0.0883, 0.5276, 0.8075], ["O", 0.4815, 0.2582, 0.0244], ["O", 0.7321, 0.0703, 0.3487], ["O", 0.9528, 0.0205, 0.4231], ["O", 0.2328, 0.2502, 0.6625], ["O", 0.1732, 0.5615, 0.2401], ["O", 0.8835, 0.1534, 0.9858], ["Ta", 0.2921, 0.677, 0.2514], ["Ta", 0.4897, 0.9321, 0.5676], ["O", 0.8078, 0.7204, 0.7899], ["Sc", 0.9558, 0.791, 0.6938], ["Ta", 0.157, 0.2576, 0.1578], ["Ta", 0.8292, 0.7747, 0.1568], ["O", 0.0529, 0.3639, 0.774], ["O", 0.8687, 0.5411, 0.3996], ["Ta", 0.0233, 0.167, 0.3848], ["O", 0.541, 0.9402, 0.2174], ["O", 0.7991, 0.4111, 0.9594], ["Ta", 0.5441, 0.5842, 0.1315], ["Ta", 0.2513, 0.4315, 0.3572], ["Ta", 0.7738, 0.5712, 0.9025], ["Ta", 0.4685, 0.1638, 0.8956], ["O", 0.3571, 0.2898, 0.3471], ["O", 0.2208, 0.8333, 0.8757], ["O", 0.6306, 0.8329, 0.9126], ["O", 0.6531, 0.77, 0.1466], ["O", 0.6332, 0.9146, 0.4695], ["O", 0.7853, 0.9887, 0.828], ["O", 0.3922, 0.8524, 0.6736], ["O", 0.3633, 0.549, 0.346], ["O", 0.3713, 0.6077, 0.0825], ["O", 0.8188, 0.8648, 0.6052], ["O", 0.6397, 0.6786, 0.398], ["O", 0.7629, 0.2499, 0.1454], ["O", 0.3285, 0.0669, 0.871], ["Ta", 0.8031, 0.9551, 0.4543], ["Ta", 0.692, 0.8412, 0.7637], ["O", 0.0575, 0.1402, 0.2222], ["Ta", 0.5474, 0.8939, 0.057], ["O", 0.6047, 0.1675, 0.8072], ["O", 0.8218, 0.6735, 0.0284], ["O", 0.768, 0.0862, 0.5665], ["O", 0.465, 0.5177, 0.6851], ["O", 0.1152, 0.5415, 0.4448], ["O", 0.5002, 0.4325, 0.1695], ["O", 0.2743, 0.3825, 0.1793], ["O", 0.8775, 0.2459, 0.3531], ["O", 0.2844, 0.3963, 0.5184], ["O", 0.9117, 0.1592, 0.753], ["O", 0.2237, 0.7494, 0.3829], ["O", 0.9448, 0.6923, 0.2272], ["O", 0.5508, 0.203, 0.2531], ["O", 0.4076, 0.8353, 0.0217], ["Ta", 0.3437, 0.3792, 0.6845], ["Ta", 0.8857, 0.3176, 0.0574], ["O", 0.2949, 0.1727, 0.1319], ["O", 0.7776, 0.8486, 0.3167], ["O", 0.3925, 0.6752, 0.8566], ["O", 0.1059, 0.3373, 0.3107], ["Ta", 0.4265, 0.6848, 0.704], ["O", 0.4476, 0.8368, 0.4332], ["Ta", 0.7482, 0.1325, 0.7163], ["Ta", 0.1557, 0.6817, 0.52], ["O", 0.6727, 0.3651, 0.3738], ["Sc", 0.3186, 0.2022, 0.4956], ["O", 0.2952, 0.6623, 0.6032], ["O", 0.0113, 0.2467, 0.5446], ["O", 0.0509, 0.8008, 0.5473], ["O", 0.8797, 0.9077, 0.0658], ["Ta", 0.6164, 0.4152, 0.6591], ["O", 0.6164, 0.5817, 0.9888], ["O", 0.4233, 0.0712, 0.5382], ["O", 0.4886, 0.3172, 0.607], ["Ta", 0.7183, 0.2245, 0.2999], ["O", 0.9357, 0.5489, 0.8629]]}, "structure_after_r2scan": {"lattice_angstrom": [[11.332, -0.049, -0.158], [-0.049, 11.486, -0.012], [-0.158, -0.012, 11.551]], "sites_fractional": [["O", 0.6764, 0.5088, 0.7833], ["O", 0.7294, 0.2937, 0.6742], ["O", 0.4687, 0.7103, 0.2376], ["O", 0.6847, 0.5542, 0.2227], ["Ta", 0.0625, 0.2179, 0.69], ["O", 0.403, 0.3006, 0.8179], ["O", 0.1576, 0.6046, 0.9334], ["O", 0.0898, 0.0532, 0.9669], ["O", 0.22, 0.7655, 0.1279], ["Ta", 0.1808, 0.9891, 0.8511], ["Sc", 0.9977, 0.5337, 0.284], ["Ta", 0.2792, 0.7115, 0.9833], ["O", 0.6704, 0.5088, 0.5474], ["O", 0.5455, 0.0395, 0.9906], ["Ta", 0.4256, 0.2799, 0.1819], ["O", 0.5825, 0.7425, 0.6805], ["O", 0.9205, 0.4273, 0.1697], ["Ta", 0.9208, 0.0086, 0.939], ["O", 0.1834, 0.141, 0.4371], ["O", 0.6112, 0.9744, 0.6856], ["O", 0.0538, 0.3008, 0.0359], ["O", 0.1288, 0.0618, 0.7141], ["O", 0.0616, 0.6305, 0.6828], ["O", 0.2461, 0.4894, 0.7573], ["Ta", 0.5831, 0.818, 0.3294], ["O", 0.0031, 0.9068, 0.8237], ["Ta", 0.7137, 0.5284, 0.385], ["Ta", 0.0861, 0.5245, 0.804], ["O", 0.4832, 0.2555, 0.0275], ["O", 0.7316, 0.0718, 0.3535], ["O", 0.9557, 0.0218, 0.4256], ["O", 0.2339, 0.2501, 0.6623], ["O", 0.1733, 0.5598, 0.2399], ["O", 0.8762, 0.154, 0.9873], ["Ta", 0.291, 0.6784, 0.2535], ["Ta", 0.4881, 0.9281, 0.5637], ["O", 0.8079, 0.7205, 0.7921], ["Sc", 0.9564, 0.7909, 0.6941], ["Ta", 0.1526, 0.2554, 0.159], ["Ta", 0.8325, 0.7787, 0.1573], ["O", 0.0539, 0.3602, 0.7722], ["O", 0.8712, 0.5412, 0.4022], ["Ta", 0.0268, 0.167, 0.3854], ["O", 0.5468, 0.9381, 0.2151], ["O", 0.7923, 0.4138, 0.9616], ["Ta", 0.544, 0.5824, 0.13], ["Ta", 0.2537, 0.4319, 0.3572], ["Ta", 0.7741, 0.5748, 0.9041], ["Ta", 0.4706, 0.165, 0.8965], ["O", 0.3619, 0.2939, 0.3488], ["O", 0.2197, 0.8337, 0.877], ["O", 0.6326, 0.8325, 0.9114], ["O", 0.6565, 0.7676, 0.1451], ["O", 0.6342, 0.9121, 0.4697], ["O", 0.7844, 0.9891, 0.829], ["O", 0.388, 0.8516, 0.6677], ["O", 0.3664, 0.5503, 0.347], ["O", 0.371, 0.6047, 0.0791], ["O", 0.8183, 0.867, 0.6111], ["O", 0.6422, 0.6791, 0.4], ["O", 0.7552, 0.25, 0.1461], ["O", 0.3288, 0.0693, 0.8691], ["Ta", 0.8036, 0.957, 0.457], ["Ta", 0.6935, 0.8432, 0.7641], ["O", 0.0565, 0.1364, 0.2235], ["Ta", 0.5521, 0.8938, 0.0547], ["O", 0.6069, 0.1679, 0.8096], ["O", 0.8277, 0.6755, 0.0298], ["O", 0.7713, 0.0865, 0.5685], ["O", 0.4649, 0.5188, 0.6815], ["O", 0.1123, 0.5397, 0.4416], ["O", 0.5006, 0.4306, 0.1679], ["O", 0.2733, 0.3806, 0.1808], ["O", 0.8799, 0.2471, 0.35], ["O", 0.2835, 0.3974, 0.5185], ["O", 0.914, 0.1554, 0.7578], ["O", 0.2186, 0.7465, 0.3816], ["O", 0.9477, 0.697, 0.232], ["O", 0.5471, 0.199, 0.2565], ["O", 0.4094, 0.8343, 0.0212], ["Ta", 0.3427, 0.381, 0.6866], ["Ta", 0.8775, 0.3183, 0.0592], ["O", 0.2924, 0.172, 0.1317], ["O", 0.7802, 0.8518, 0.3176], ["O", 0.3906, 0.6772, 0.854], ["O", 0.1067, 0.3342, 0.3107], ["Ta", 0.4241, 0.6842, 0.7029], ["O", 0.4458, 0.835, 0.4268], ["Ta", 0.7482, 0.132, 0.7169], ["Ta", 0.1489, 0.6806, 0.5173], ["O", 0.6722, 0.3649, 0.375], ["Sc", 0.3299, 0.2076, 0.4969], ["O", 0.2902, 0.661, 0.6008], ["O", 0.0084, 0.2441, 0.5446], ["O", 0.0445, 0.7993, 0.5457], ["O", 0.8828, 0.9112, 0.0667], ["Ta", 0.6173, 0.4152, 0.6592], ["O", 0.617, 0.5811, 0.9902], ["O", 0.4271, 0.0689, 0.5343], ["O", 0.4855, 0.316, 0.6066], ["Ta", 0.7173, 0.2252, 0.3012], ["O", 0.9333, 0.5438, 0.8611]]}, "run_times": ["r²SCAN and HSE06 on the channel's crystal in our DFT code (8 atoms): 49 s on 16 vCPUs (AMD EPYC).", "melt, quench and vibrations of the glass with PET-MAD, 6 runs (102 atoms): 1,667 to 2,326 s each on 4 vCPUs (AMD EPYC).", "r²SCAN relaxation of the glass in our DFT code, 6 runs (102 atoms): 134 to 610 s each on 16 vCPUs (AMD EPYC, Intel Xeon).", "levels of the glass in our DFT code, once with HSE06 and twice with dielectric-dependent PBE0, 6 runs (102 atoms): 219 to 523 s each on 16 vCPUs (AMD EPYC, Intel Xeon).", "melt and quench of the insulator on the channel with PET-MAD, 10 runs (222 atoms): 832 to 2,370 s each on 16 vCPUs (AMD EPYC).", "r²SCAN relaxation of the stack in our DFT code, 10 runs (222 atoms): 191 to 592 s each on 16 vCPUs (AMD EPYC, Intel Xeon)."]}